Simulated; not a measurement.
{"formula": "Nb4N3", "space_group": "I4/mmm", "property": "core-level shift in X-ray photoemission", "of": {"line": "Nb 3d", "reference": "niobium, in space group 229"}, "method": {"name": "r²SCAN without spin–orbit coupling, with a core electron lifted to the Fermi level on one atom in a supercell of 56 atoms, and the valence electrons relaxed (ΔSCF). Our own script subtracts the reference crystal's result", "program": "VASP 6.6.1", "known_error": "In our tests on 43 lines of metals it missed the measured shifts by 0.3 eV on average, and Pd's and Pt's in intermetallics were about 0.6 too high."}, "notes": ["The sites of Nb are numbered as the structure lists them, and a value without a site is the mean over its atoms.", "A positive shift is a higher binding energy than the reference's. The initial-state part is from the level's depth in the ground state, and the screening part is positive where the hole is screened less well than in the reference. Satellites, vibrations and surfaces are left out.", "The level's depth is from the crystal's own cell, and the screening part from two runs of the supercell with the same settings, with the hole and without. There the hole's atom is a species of its own, and the others may have softer PAW files.", "The reference was calculated at its measured structure."], "structure": {"cell": {"a": 4.397, "c": 8.61}, "sites": [["Nb", "4c", 0, 0.5, 0], ["Nb", "4e", 0, 0, 0.2596], ["N", "2a", 0, 0, 0], ["N", "4d", 0, 0.5, 0.25]], "relaxed_in": "r²SCAN", "starting_structure": "a calculated one from the Materials Project"}, "values": {"binding_energy_from_the_fermi_level_eV": 203.82, "binding_energy_shift_eV": 1.52, "initial_state_part_eV": 1.52, "screening_part_eV": 0.01, "binding_energy_from_the_fermi_level_by_site_eV": {"Nb1": 203.65, "Nb2": 204.0}, "binding_energy_shift_by_site_eV": {"Nb1": 1.35, "Nb2": 1.7}, "initial_state_part_by_site_eV": {"Nb1": 1.26, "Nb2": 1.78}, "screening_part_by_site_eV": {"Nb1": 0.09, "Nb2": -0.08}, "counted_from": "the Fermi level", "reference_counted_from": "the Fermi level"}, "ground_state": {"method": "r²SCAN", "program": "our DFT code", "energy_above_hull_meV_per_atom": 80, "magnetic_order": "none"}, "run_times": {"this_property": ["VASP, r²SCAN ground state with its core levels, 2 runs: 19 s (1 atom, 23×23×23 k-mesh) and 56 s (7 atoms, 1,024 k-points) on 16 vCPUs (AMD EPYC).", "VASP, r²SCAN ΔSCF core-level binding energy from a ground state and a core-hole run, 3 runs: from 6.8 min to 14 min (both of those: 56 atoms, 32 k-points) on 16 vCPUs, summing to 28 min.", "Together these used 7.9 vCPU-hours.", "Its runs, timed or not, include those on its reference."]}}